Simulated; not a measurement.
{"what": "Modifying a surface, as before an etch: O replaced by 2 Cl, on bare monoclinic HfO₂(-111)", "coverage": "7 exchanges in the cell, which is 5.3 per nm², or 7/3 for each (1×1) cell of the unreconstructed face", "series": "The coverage changes, through 1, 2, 4, 7 and 9 in the cell.", "method": "Plane-wave PAW DFT in our DFT code, with a smooth cutoff centred on 570 eV, a Γ-centred 2×2 mesh, a dipole correction, and Gaussian smearing of 0.02 eV, extrapolated to zero. Slabs and gases were relaxed in r²SCAN+rVV10. RPBE, rev-vdW-DF2 and HSE06 are single points on the r²SCAN+rVV10 structures and lattice, and of those only rev-vdW-DF2 has dispersion. The cell keeps the untreated lattice, so a modified layer can be strained. Energies have no zero-point, thermal or spin–orbit terms, and none is a barrier. Each slab's energy had a search for lower electronic states, spin-polarised ones included (a lighter one in HSE06). Each gas is the lowest of a few shapes, in each functional's own lowest spin, which needn't be the measured ground state.", "starting_surface": "Hf₃₆O₇₂, over 131.0 Å². The slab was cut from the bulk crystal, with 3 trilayers, of which the lowest is held. Its back is bare and relaxed.", "search": "Basin hopping with short anneals, on the learned potentials PET-MAD-XS and PET-MAD-S (1.6), which have no spin, tried 13,600 structures, with the added atoms on the surface, in its bonds and beneath it. From the lowest, 200 more were tried on another learned potential. The lowest structures on like materials, at a neighbouring coverage (after a further search) and with other added elements were also tried here, first on a learned potential. The surface's own atoms could move, but none was added or lost beyond the exchange, which fixes only the net composition. A structure didn't count if a molecule had come off, if two like added atoms had bonded, if one lay among the held atoms, or if it stood over 6 Å above the starting top. DFT calculated 18 of them and relaxed 10, with PET-MAD-S choosing the optimiser's steps. The lowest in this cell needn't be the real surface's form, nor one that it can reach.", "known_errors": "This surface's values haven't been checked against measurements. On elemental metals, r²SCAN+rVV10 overbound 14 measured adatoms by a mean 12% of their bonds (0.41 eV), and RPBE erred by 5%. Against nine measured enthalpies of reactions among main-group gases, the bare electronic energies were off by a mean 2% (0.16 eV) in r²SCAN+rVV10, 8% in RPBE, 5% in rev-vdW-DF2 and 2% in HSE06. Against four of tungsten's fluorides, which also lack spin–orbit coupling, r²SCAN+rVV10 overbound by a mean 7% (0.9 eV). Removal energies haven't been checked against measurements, and aren't etch rates. They can jump by several eV between coverages, with how well the hole heals. Of about 1,600 whose remaining atoms another calculation also reached, a fifth were over 10% lower with the rest in its lowest known form. RPBE's removal energies can be far below the others'. In one test each on Si, TiN and HfO₂, relaxing the slabs in RPBE at its own volume raised them by 1, 5 and 19% (up to 0.65 eV), which closed under a fifth of that difference. A second search, twice as hard and from another seed, ended over 0.05 eV a cell above or below the first in 3 of 78 plain overlayers, and in 33 of 76 rebuilt layers. Those 33 differed by a median 3% of the mean reaction energy (0.04 eV), and four by over 10%. On the same structures and one k-point, VASP differed from our DFT code by a mean 0.7% in both 173 reaction energies (0.01 eV) and 100 removal energies (0.03 eV). Lower structures can still have been missed. A rebuilt layer's shift of levels depends on the structure that its search ended in, which all the methods share. In 76 such layers a second search moved it by a mean 22% (0.24 eV) in r²SCAN+rVV10, and by up to 2 eV, with a change of sign. It moved 78 plain overlayers' shifts by a mean 4%, and seven of those by 0.05 to 0.5 eV.", "lowest_structure_in_r²SCAN+rVV10": "Back bonds broken in the cell, besides those of the atoms that were exchanged: 1. Added atoms that lie beneath a neighbour: 4. Atoms other than H, N, O, S and halogens that lie over 1.2 Å from the starting places that they best match: 1 Hf (up to 5.6 Å; 1 lifted by over 1.5 Å, and at most 3.9).", "reaction_energies_eV (negative is downhill)": [{"reaction": "O(surface) + 2 HCl(g) → 2 Cl(surface) + H₂O(g)", "mean_from_the_starting_surface": {"r²SCAN+rVV10": -1.12, "RPBE": -0.41, "rev-vdW-DF2": -0.94, "HSE06": -0.86}, "methods_on_its_sign": "they agree", "mean_from_4_to_7_in_the_cell": {"r²SCAN+rVV10": -0.16, "RPBE": 0.07, "rev-vdW-DF2": -0.14, "HSE06": -0.08}}, {"reaction": "O(surface) + Cl₂(g) → 2 Cl(surface) + 1/2 O₂(g)", "mean_from_the_starting_surface": {"r²SCAN+rVV10": -0.55, "RPBE": 0.14, "rev-vdW-DF2": -0.23, "HSE06": -0.2}, "methods_on_its_sign": "they disagree, though the two with dispersion agree"}], "taking_off_an_atom": {"about": "The energy to take one atom of the surface into the gas, alone or with ligands from within 5 Å. PET-MAD-S ranked up to 12 unlike atoms that have enough within that reach, mostly with only their own and the nearest others, and DFT relaxed what the easiest of those left behind. That had no further search, so each value is an upper bound on its reaction's energy in this cell. A lone atom was taken from a modified site. Bonds and moves are net changes, since a like atom can drop into the hole. Only these products were tried.", "from_this_surface": [{"leaves_as": "HfCl₄(g)", "its_unpaired_electrons_in_r²SCAN+rVV10": 0, "energy_eV": {"r²SCAN+rVV10": 1.32, "RPBE": -0.33, "rev-vdW-DF2": 1.02, "HSE06": 0.51}, "methods_on_the_sign": "they disagree, though the two with dispersion agree", "bonds_cut": {"Hf–Cl": 3}, "its_ligands": "It had 4 of its 4 ligands already.", "atoms_tried": 4, "largest_move_of_the_rest_Å": 0.57}]}, "the_modified_layer": {"about": "All in r²SCAN+rVV10, as means over each group. For the surface's own atoms, two numbers are the values before and after the modification. Bonds are judged by distance. A back bond joins two of the starting surface's atoms, other than H and terminal groups, and counts as broken once it's 25% longer or another atom has gone into it. ICOHP (more negative for a stronger covalent bond, and not a bond energy) and the bond order ICOBI come from our DFT code's own, still provisional projection, and compare only between bonds of the same elements. Bader's charges are left out where their basins are in doubt. Löwdin's depend on the projection, and show only trends.", "added_atoms": [{"atoms": "6 Cl, bonded to 2 Hf", "height_over_those_Å": 1.73, "Bader_charge_e": -0.65, "Löwdin_charge_e": -0.23, "Cl–Hf": {"length_Å": 2.562, "range_Å": [2.41, 2.74], "ICOHP_eV": -3.56, "ICOBI": 0.53}}, {"atoms": "4 Cl, bonded to 1 Hf", "height_over_those_Å": 1.36, "Bader_charge_e": -0.6, "Löwdin_charge_e": -0.26, "Cl–Hf": {"length_Å": 2.333, "range_Å": [2.31, 2.37], "ICOHP_eV": -5.85, "ICOBI": 1.04}}, {"atoms": "4 Cl, bonded to 2 Hf, with at least one of those over 0.6 Å above it", "height_over_those_Å": 0.54, "Bader_charge_e": -0.69, "Löwdin_charge_e": -0.29, "Cl–Hf": {"length_Å": 2.588, "range_Å": [2.5, 2.72], "ICOHP_eV": -3.35, "ICOBI": 0.48}}], "lowest_and_highest_added_atom_over_the_starting_top_Å": [-2.09, 4.55], "mean_distance_to_the_nearest_like_added_atom_Å": {"Cl": 3.22}, "the_surface's_atoms": [{"atoms": "6 Hf, bonded to 1 Cl of the added atoms", "rise_Å": -0.01, "Bader_charge_e": [2.7, 2.68], "change_of_Löwdin_charge_e": -0.1, "back_bonds_an_atom": {"before": 6.3, "kept": 5.7, "lost_in_the_exchange": 0.7}, "kept_back_bonds": {"to": "O", "length_Å": [2.134, 2.123], "ICOHP_eV": [-4.54, -4.59], "ICOBI": [0.558, 0.548]}}, {"atoms": "6 Hf, bonded to 2 Cl of the added atoms", "rise_Å": -0.01, "Bader_charge_e": [2.69, 2.65], "change_of_Löwdin_charge_e": -0.14, "back_bonds_an_atom": {"before": 6.3, "kept": 4.8, "lost_in_the_exchange": 1.5}, "kept_back_bonds": {"to": "O", "length_Å": [2.172, 2.11], "ICOHP_eV": [-4.23, -4.7], "ICOBI": [0.519, 0.571]}}, {"atoms": "1 lifted Hf, bonded to 6 Cl of the added atoms", "rise_Å": 3.88, "Bader_charge_e": [2.69, 2.45], "change_of_Löwdin_charge_e": -0.46, "back_bonds_an_atom": {"before": 6.0, "kept": 0.0, "broken": 1.0, "lost_in_the_exchange": 5.0}}], "broken_back_bonds_in_the_cell": 1}, "levels_eV": {"about": "The edges are the highest filled and lowest empty levels on the mesh, from the vacuum over the top face. The whole slab's are often states of its untreated back. They are a thin slab's, which may be surface states, and aren't the bulk's ionisation energy or electron affinity.", "edges": {"r²SCAN+rVV10": {"before": {"whole_slab": [-6.84, -2.36]}, "after": {"whole_slab": [-8.26, -4.7]}}, "HSE06": {"before": {"whole_slab": [-7.53, -1.91]}, "after": {"whole_slab": [-8.86, -4.36]}}}, "rise_of_the_vacuum_level_over_the_held_atoms'_potential": {"r²SCAN+rVV10": 2.25, "RPBE": 2.24, "rev-vdW-DF2": 2.07, "HSE06": 2.36}}, "other_structures": {"others_that_r²SCAN+rVV10_relaxed_to_within_0.01_to_0.2_eV_a_cell": 2, "some_with_other_sites_or_bonds (which needn't be the next lowest)": [{"r²SCAN+rVV10_energy_above_this_one_eV_a_cell": 3.54, "added_atoms": "5 Cl bonded to 1 Hf; 5 Cl bonded to 2 Hf; 4 Cl bonded to 3 Hf. Broken bonds of the surface's own: 0."}]}, "structure": {"about": "Relaxed in r²SCAN+rVV10, in Cartesian Å, and without its 42 deepest atoms.", "cell": [[11.87, 0.0, 0.0], [-4.945, 11.033, 0.0], [0.0, 0.0, 28.0]], "added": ["Cl 4.36 1.99 15.32", "Cl 1.15 0.65 14.74", "Cl 1.71 4.15 14.29", "Cl 3.73 0.08 12.48", "Cl 4.34 3.48 12.22", "Cl -3.96 9.42 11.87", "Cl 0.93 2.14 11.67", "Cl 3.02 6.88 11.61", "Cl 6.50 6.32 11.44", "Cl 1.34 9.86 11.33", "Cl 9.33 1.47 11.02", "Cl 9.37 5.42 11.00", "Cl 0.36 5.29 11.00", "Cl -0.49 3.03 8.68"], "others": ["Hf 2.67 2.09 13.75", "O 3.99 9.10 10.18", "O 3.34 1.62 10.09", "O -1.49 8.91 10.08", "Hf -0.59 10.89 9.97", "Hf 4.93 7.24 9.86", "O 5.74 1.41 9.79", "O 6.50 3.81 9.75", "Hf 4.52 3.25 9.73", "O 4.13 5.25 9.67", "Hf -1.05 7.05 9.63", "Hf -3.61 9.31 9.53", "Hf 5.21 10.51 9.49", "O 6.30 8.74 9.44", "O 0.21 0.13 9.44", "Hf 2.19 5.71 9.43", "Hf 7.55 2.05 9.32", "Hf 1.54 1.66 9.30", "O 0.90 7.48 9.28", "Hf 7.68 5.37 9.15", "Hf 2.19 9.08 9.15", "O 2.37 3.68 8.93", "O -3.15 7.33 8.89", "O 8.14 0.08 8.78", "O -2.37 10.85 8.68", "O 8.63 3.65 8.56", "O 3.28 7.32 8.55", "O 0.49 10.09 8.38", "O 6.06 6.31 8.34", "O -1.11 6.49 7.69", "O 4.51 2.91 7.64", "O 5.17 10.29 7.52", "O 1.64 5.59 7.32", "O 7.21 1.92 7.24", "O -3.96 9.26 7.23", "O 1.69 1.82 7.13", "O 8.05 5.55 7.01", "O 2.46 9.22 7.01", "Hf 2.79 3.77 6.81", "Hf -2.83 7.46 6.76", "Hf 8.38 0.13 6.69", "O -1.53 9.02 6.61", "O 9.66 1.72 6.57", "O 4.03 5.36 6.53", "Hf -2.69 10.84 6.52", "Hf 8.53 3.56 6.48", "Hf 2.92 7.19 6.46", "Hf 0.38 9.63 6.32", "Hf 5.97 5.94 6.28", "O 4.20 0.42 6.27", "Hf -0.29 2.25 6.21", "O 4.88 7.78 6.21", "O -1.39 4.11 6.12", "Hf -0.11 5.71 6.06", "Hf 5.45 2.04 6.05", "Hf 6.17 9.36 6.02", "O 0.89 7.63 5.76", "O 6.49 3.96 5.74", "O 0.24 0.28 5.71"]}, "run_times": ["r²SCAN+rVV10 relaxation of the starting surface in our DFT code, with other functionals' single points (108 atoms): 774 s on 16 vCPUs (AMD EPYC).", "r²SCAN+rVV10 relaxations of a gas in our DFT code, with other functionals' single points, 5 runs (2 to 5 atoms): 93 to 800 s each on 8 vCPUs (AMD EPYC).", "relaxations with the treatment undone, on the learned potential PET-MAD-S (1.6): 139 s on 16 vCPUs (AMD EPYC 9755).", "HSE06 single points in our DFT code, from r²SCAN+rVV10's states, 2 runs (108 to 115 atoms): 64 to 97 s each on one H200.", "basin hopping on the learned potentials PET-MAD-XS and PET-MAD-S (1.6), 3 runs (115 atoms): 3,226 to 3,592 s each on 16 vCPUs (AMD EPYC).", "random changes to structures, with no calculation: 8 s on 4 vCPUs (AMD EPYC).", "relaxations with a learned potential, and not DFT, 3 runs (115 atoms): 2 to 30 s each on one shared H100.", "r²SCAN+rVV10 relaxations of a coverage's candidates in our DFT code, with other functionals' single points (115 atoms): 5,807 s on 16 vCPUs (Intel Xeon).", "r²SCAN+rVV10 relaxations of the surfaces that products leave behind, in our DFT code, with other functionals' single points (110 atoms): 1,197 s on 16 vCPUs (Intel Xeon)."]}